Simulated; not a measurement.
{"step": "MoOCl2* → MoCl2* + O*", "face": "Mo(111)", "about": "Part of a network of reactions for the thermal atomic layer deposition of Mo on itself. The slab was cut from the crystal at rev-vdW-DF2's lattice (a = 3.149 Å), and is 9.7 Å thick, with its lowest 50% of atoms held. In rev-vdW-DF2 its surface energy is 8% above that of the lowest face that was tried, (110). In rev-vdW-DF2's tests of this slab with Cl, CO and an adatom, a finer k-mesh than the energies' moved an energy of adsorption by up to 0.03 eV (1.5%), a wider cell (where the site was the same) by 0.010 eV (0.6%), and more held layers by 0.06 eV (3.7%), where the percentages are of those energies' mean size.", "method": "Plane-wave PAW DFT in our DFT code. rev-vdW-DF2 made the structures and vibrations, from starts that learned potentials proposed, and r²SCAN+rVV10, optB88-vdW and RPBE are single points on those structures. optB88-vdW is close kin to rev-vdW-DF2, so their agreement shows little, and RPBE has no dispersion, so it binds large fragments too weakly. A star marks what is adsorbed. Each fragment is alone in its cell on a clean face, where a film that grows is crowded and rough. Energies are electronic, with no zero-point energy unless they say so. The slab is Mo84, with its lowest 42 atoms held, in a cell of 1.20 nm² by 25 Å, with a dipole correction. Its k-mesh is 2×2 shifted for structures and 3×3 shifted for energies, which are extrapolated from a Gaussian smearing of 0.2 eV. Each energy had a search for lower electronic states. rev-vdW-DF2's also tested for a magnet, and the other methods have spin only where it found one. Wavenumbers are with the slab held still, so by the reduced mass the stretch of a bond to one of its atoms is too low, by up to about half where that atom is much the lighter. Reactants and products are each at their lowest found, and apart, from runs that aren't among those timed here. Atoms count as bonded within 1.22 times the sum of their covalent radii plus 0.1 Å, and hollows of different stacking aren't told apart.", "search": "The learned potential PET-MAD began 18 scans and 40 guesses with the bonds half made, and refined the lowest, which it also tried at 24 other places. Another learned potential climbed from 32 copies of the lowest tops. DFT tried 3 of the lowest paths, and a lower one may exist. Moves between sites and conformers are taken to be faster than the step. One calculator jumped between all these structures, which is the likely cause of any warning on its trajectory's energy.", "known_errors": ["Against 15 barriers of small molecules on Ru, Rh, Ir and NiAl, derived from measurements (three are those of functionals that match molecular beams, one of them RPBE), the mean absolute error was 0.41 eV (46% of the mean size) in rev-vdW-DF2, 0.50 (55%) in r²SCAN+rVV10, 0.35 (39%) in optB88-vdW and 0.16 (18%) in RPBE. On average rev-vdW-DF2 put the 7 from the gas 0.56 eV (77%) too low, the 5 splittings on the surface 0.29 eV (31%) too low and the 3 recombinations 0.28 eV (22%) too high. In rev-vdW-DF2, 29 differences between them of over 0.2 eV (0.87 on average) were 58% off, and 86% had the right sign. So rev-vdW-DF2 missed our pass mark (0.2 eV and 25%, with differences under 50% off and 85% right in sign). RPBE met it. Trends between faces are barely tested. No measured case had a halogen, a precursor or a large ligand, or was on Mo or a silicide.", "In all 26 whole reactions that were checked against tabulated enthalpies (of metal halides, carbonyls and RuO₄), all four methods put the way from the gaseous precursor to the film too far uphill, by a mean 1.6 to 1.9 eV a molecule (47% to 57% of the mean size). Their spread doesn't show this error, and how it's shared among the steps is unknown.", "A random 162 steps were searched again on PET-MAD alone, about three times as hard and from another seed. In rev-vdW-DF2 its top was over 0.1 eV lower (about 14% of a typical barrier) in 24, and that much higher in 11. Only 10 of the lower ones were converged saddles that lead to the products, and those were at most 0.5 eV lower.", "As a test of the program alone, VASP made r²SCAN+rVV10 single points on the same structures for 1099 steps of smaller fragments without spin. Its barriers differed from our DFT code's by a mean 0.004 eV (0.6% of their mean size), and by at most 0.03."], "outcome": "The top is a saddle that was converged on DFT's forces, with a negative curvature along its mode. DFT relaxations from its two sides gave the structures before and after it. Those could stop at 0.05 eV/Å, so either may be a shelf and no true minimum.", "top_above_the_reactants_eV": {"rev-vdW-DF2": 0.66, "r²SCAN+rVV10": 0.78, "optB88-vdW": 0.62, "RPBE": 0.35, "range": "0.43 eV, 71% of their mean size (0.16 eV without RPBE)"}, "reaction_energy_eV": {"rev-vdW-DF2": 0.01, "r²SCAN+rVV10": 0.04, "optB88-vdW": 0.02, "RPBE": 0.08, "range": "0.07 eV, of values near zero (0.03 eV without RPBE)", "signs": "too near zero to tell"}, "rates": {"about": "By transition-state theory, at kT/h over the highest in free energy of the top and the two sides, with no tunnelling, diffusion or count of equivalent paths. Where two fragments meet, a constant is per site, and is to be multiplied by both coverages. The adsorbate's atoms vibrate harmonically on a rigid slab, with imaginary modes and those under 50 cm⁻¹ raised to that, which understates the entropy of what is loosely bound.", "°C": [200, 300, 400], "forward": {"rev-vdW-DF2_zero_point_change_to_the_top_eV": -0.02, "rev-vdW-DF2_prefactor_over_the_top_at_300_°C_per_s": "1.6e+13", "log10_rate_constant_per_s": {"rev-vdW-DF2": [6.3, 7.6, 8.4], "r²SCAN+rVV10": [5.0, 6.5, 7.5], "optB88-vdW": [6.8, 8.0, 8.8], "RPBE": [9.6, 10.3, 10.7], "range": [4.6, 3.8, 3.2], "range_without_RPBE": [1.8, 1.5, 1.3]}}, "backward": {"rev-vdW-DF2_zero_point_change_to_the_top_eV": -0.01, "rev-vdW-DF2_prefactor_over_the_top_at_300_°C_per_s": "9.5e+12", "log10_rate_constant_per_s": {"rev-vdW-DF2": [6.0, 7.3, 8.1], "r²SCAN+rVV10": [5.1, 6.5, 7.5], "optB88-vdW": [6.7, 7.8, 8.6], "RPBE": [10.1, 10.6, 11.0], "range": [5.0, 4.1, 3.5], "range_without_RPBE": [1.6, 1.3, 1.1]}}}, "in_rev-vdW-DF2": {"apart": {"MoOCl2*": "Mo to 7 Mo; Cl to 1 Mo (×2); O to 2 Mo", "MoCl2*": "Mo to 7 Mo; Cl to 1 Mo (×2)", "O*": "O to 4 Mo"}, "along_the_path": {"before": {"eV_against_the_top_on_the_structures_mesh": -0.49, "parting_Mo1–O4_Å": 2.01, "bonded": "Mo to 7 Mo; Cl to 1 Mo (×2); O to 1 Mo"}, "top": {"eV_against_the_top_on_the_structures_mesh": 0.0, "parting_Mo1–O4_Å": 3.52, "bonded": "Mo to 7 Mo; Cl to 1 Mo (×2); O to 1 Mo"}, "after": {"eV_against_the_top_on_the_structures_mesh": -0.75, "parting_Mo1–O4_Å": 4.2, "bonded": "Mo to 7 Mo; Cl to 1 Mo (×2); O to 2 Mo"}}, "at_the_top": {"bonds_to_the_slab_Å": {"Mo1–Mo(s)": [2.5, 2.66, 2.69, 2.7, 3.02, 3.08, 3.08], "Cl2–Mo(s)": [2.43], "Cl3–Mo(s)": [2.43], "O4–Mo(s)": [1.73]}, "own_bonds_Å": {"Mo1–Cl2": 2.5, "Mo1–Cl3": 2.5}, "bader_charge_e": -1.58, "bader_charges_e": {"Mo1": 0.4, "Cl2": -0.57, "Cl3": -0.57, "O4": -0.85}, "work_function_eV": {"clean": 4.27, "with_it": 4.96}, "d_band_centre_of_the_bonded_atoms_when_clean_eV": -0.17, "largest_move_of_a_slab_atom_Å": 0.34, "wavenumbers_cm-1": "79i 54 63 109 128 134 160 186 200 283 292 814", "structure_Å": "Mo1 0.00 0.00 0.95; Cl2 -1.45 -1.33 2.50; Cl3 1.95 -0.18 2.50; O4 -1.13 3.21 1.87; Mo(s) -0.01 0.03 -1.55; Mo(s) -2.56 0.51 -0.70; Mo(s) 0.82 -2.40 -0.69; Mo(s) 1.69 1.97 -0.70; Mo(s) -0.85 2.44 0.34; Mo(s) 2.53 -0.45 0.16; Mo(s) -1.72 -1.92 0.16"}}, "run_times": ["a search for a fragment's poses with the learned potential PET-MAD (88 atoms): 600 s on 16 vCPUs (Intel Xeon).", "a search for a step's saddles with the learned potential PET-MAD (88 atoms): 333 s on 16 vCPUs (AMD EPYC).", "rev-vdW-DF2 search for a saddle and its ends in our DFT code, with the learned potential PET-MAD choosing the steps, 2 runs (88 atoms): 678 to 1,288 s each on 16 vCPUs (AMD EPYC).", "rev-vdW-DF2 relaxation of a slab in our DFT code (84 atoms): 71 s on 16 vCPUs (Intel Xeon).", "rev-vdW-DF2 single point on a slab in our DFT code, with a search for lower electronic states, 3 runs (84 to 88 atoms): 55 to 929 s each on 16 vCPUs (AMD EPYC, Intel Xeon).", "r²SCAN+rVV10 single point on a slab in our DFT code, with a search for lower electronic states, 2 runs (84 to 88 atoms): 183 to 320 s each on 16 vCPUs (AMD EPYC, Intel Xeon).", "optB88-vdW single point on a slab in our DFT code, with a search for lower electronic states, 2 runs (84 to 88 atoms): 72 to 81 s each on 16 vCPUs (AMD EPYC, Intel Xeon).", "RPBE single point on a slab in our DFT code, with a search for lower electronic states, 2 runs (84 to 88 atoms): 168 to 248 s each on 16 vCPUs (Intel Xeon).", "searches for saddles and their ends with a learned potential, and not DFT (88 atoms): 19 s on one shared H100.", "rev-vdW-DF2 force constants of an adsorbate by finite differences in our DFT code (88 atoms): 1,351 s on 16 vCPUs (Intel Xeon)."]}